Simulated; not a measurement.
{"formula": "VSn2", "space_group": "P6_222", "property": "magnetic ground state among collinear orders", "method": {"name": "r²SCAN", "program": "dft", "known_error": "On metals of V to Ni other than oxides and halides in our tests, it told rightly whether a magnet has a net moment or is an antiferromagnet in 82 of 96, made strong magnets' net moments 14% too large on average, and gave moments to 13 of 22 that have no magnetic order. Its competing phases and elements may have used any of our builds. Put on one zero, their energies agreed within 0.13 meV per atom in nine of ten, but about one magnetic run in fifty ended in another state."}, "notes": ["The moments are spins alone, and a site's is that within a sphere whose radius is about 0.4 of its atom's shortest bond.", "The values with spin–orbit coupling rest on a further run, with no atom moved and the spins started along c. All the others leave it out.", "r²SCAN puts grey tin, the reference for Sn, about 0.1 eV per atom too far below white tin, the metal (against the real difference in Mehl et al., arXiv:2010.07168). So a metal's formation energy can be about 0.1 eV too high for each Sn atom, as our fit to measured intermetallics also finds, with a wide scatter. That changes its energy above the hull only where elemental Sn is a competing phase.", "Plain r²SCAN's moments in the antiferromagnetic metals that we tested were about right where the measured ones are large, but 1 to 2 μB too high where those are about 2 μB or less. Plain r²SCAN also gives moments, small or large, to many metals that have no magnetic order.", "r²SCAN's large moments on V made several metals' volumes over 5% too large in our tests."], "caution": "Some of these results are doubtful; see the notes after them.", "values": {"magnetic_order": "antiferromagnetic", "kind_of_order_is_decided_in_this_method": true, "net_moment_μB_per_formula_unit": 0.0, "site_moments_μB": {"V": [2.37, -2.37]}, "with_spin_orbit": {"sizes_of_spin_moments_μB": {"V": 2.37}}, "without_it_on_the_same_k_points": {"sizes_of_spin_moments_μB": {"V": 2.37}}, "list_of_orders": [{"order": "the ground state's order (spins opposed in all of the V–V pairs at 3.67 Å and all at 5.27 Å)", "energy_meV_per_magnetic_atom": -121}, {"order": "spins opposed in 1/3 of the V–V pairs at 3.67 Å and 2/3 at 5.27 Å", "energy_meV_per_magnetic_atom": -102}, {"order": "spins opposed in 2/3 of the V–V pairs at 3.67 Å and 2/3 at 5.27 Å", "energy_meV_per_magnetic_atom": -76}, {"order": "spins opposed in 2/3 of the V–V pairs at 3.67 Å and 1/3 at 5.27 Å", "energy_meV_per_magnetic_atom": -76}, {"order": "parallel spins (1.3 μB on V)", "energy_meV_per_magnetic_atom": 0}]}, "structure": {"cell": {"a": 5.349, "c": 7.52}, "sites": [["V", "3c", 0.5, 0, 0], ["Sn", "6i", 0.1674, 0.3348, 0]], "relaxed_in": "r²SCAN", "starting_structure": "a guess, made by putting other elements into a known structure and scaling its cell"}, "ground_state": {"method": "r²SCAN", "program": "dft", "energy_above_hull_meV_per_atom": 225}, "notes_on_the_results": {"notes": ["By their coarse meshes of k-points, the list's energies can be several meV off.", "Another structure of this formula, one built by analogy in space group I4/mcm, lies 221 meV per atom below the crystal.", "Another structure of this formula, a measured one (COD 1528218) in space group Fddd, lies 187 meV per atom below the crystal.", "Spins are opposed in all of the V–V pairs at 3.67 Å and in all at 5.27 Å. The spins form alternating (001) layers, 2.5 Å apart.", "This is the lowest state found from 16 collinear starts. The list's distances and energies, per V, are from rougher runs with fewer k-points, on one structure close to the final one. With the two compared states relaxed and with the full k-points, this state lies 74 meV per V below parallel spins. The list leaves out further states, from −61 up.", "By our own fit to the orders' energies, the couplings compete. So a non-collinear order, which this search leaves out, may be lower."]}}